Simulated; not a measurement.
{"formula": "Cu2CdGeTeSe3", "space_group": "Cm", "property": "Pockels effect", "method": {"name": "r²SCAN perturbation theory for χ⁽²⁾, the Raman tensors and the Born charges, and r²SCAN+rVV10 finite displacements for the vibrations at Γ, in a clamped cell at 0 K and at low optical frequency", "program": "The DFT code, with our own scripts for combining those by Veithen, Gonze and Ghosez's formula", "known_error": "The error of these figures isn't known, since our tests against measurement counted no such run."}, "notes": ["Copper's filled 3d levels lie too high in r²SCAN, which often makes the gap far too narrow, so the electrons' response may be several times too large.", "If spin–orbit coupling, which this response leaves out, makes the real gap narrower than r²SCAN's is without it, the electrons' response is probably larger, and if it closes or inverts the gap these values don't hold.", "The remaining notes are on the crystal's structure and ground state.", "The ground state's two gaps alone don't show whether spin–orbit coupling has inverted the bands.", "r²SCAN+rVV10 puts Cu's and Ag's filled d levels too high, so such a compound's gap is typically 0.6 to 1.1 eV too narrow, and can close."], "caution": "Some of these results are doubtful; see the notes after them.", "structure": {"cell": {"a": 8.29, "b": 8.259, "c": 6.937, "beta": 125.91}, "sites": [["Cu", "4b", 0, 0.2365, 0], ["Cd", "2a", 0.4921, 0, 0.4749], ["Ge", "2a", 0.978, 0, 0.4824], ["Te", "2a", 0.3632, 0, 0.7678], ["Se", "2a", 0.8868, 0, 0.7536], ["Se", "4b", 0.3545, 0.2704, 0.2157]], "relaxed_in": "r²SCAN+rVV10", "starting_structure": "a calculated one from the Open Quantum Materials Database"}, "values": {"largest_r_pm_per_V": null, "largest_n3r_pm_per_V": null, "largest_n3r_over_the_permittivity_along_the_field_pm_per_V": null}, "ground_state": {"method": "r²SCAN+rVV10", "program": "dft", "energy_above_hull_meV_per_atom": 17, "magnetic_order": "none"}, "notes_on_the_results": {"notes": ["This run failed a check, so its figures are only in these notes, as calculated, and aren't given as values. In r²SCAN+rVV10 the gap is only 0.14 eV, under our limit of 0.3 eV, below which a response of third order may be far off. In r²SCAN+rVV10 the least direct gap is only 0.14 eV, under our limit of 0.7 eV, below which a response of third order depends strongly on the gap, and may not be converged. In r²SCAN+rVV10 the least direct gap is only 0.14 eV, under our limit of 0.3 eV, below which the response to a field may not be converged.", "The electrons' response keeps r²SCAN's own gap, which is about 0.2 eV on its k-mesh, though a mesh can miss the band edges. The cell is clamped, as above its acoustic resonances, so the part that a piezoelectric strain adds is left out.", "r in pm/V, with its electrons' and its ions' parts in brackets, and x along a, y along b and z normal to both: r₂₃ = +23.0 (+21.6, +1.38), r₄₂ = +18.6 (+19.4, −0.79), r₁₃ = −11.0 (−12.3, +1.29), r₅₁ = −10.6 (−10.5, −0.09), r₆₂ = +7.62 (+7.57, +0.05), r₂₁ = +6.78 (+7.18, −0.40), and the other independent entries are smaller.", "The largest coefficient for any polarisation of the light and direction of the field is 24.9 pm/V, for light polarised at θ = 63° from z and φ = 83° from x, and a field at θ = 43° from z and φ = 76° from x. The clamped permittivity along that field is 15.9.", "Of that coefficient, taken as positive, the electrons give +24.5 pm/V and the ions +0.44. The ions' largest parts come from the vibrations at 192 cm⁻¹ (+0.84 pm/V, with its kinetic energy 69% on Se, 18% on Cd and 11% on Cu), 189 cm⁻¹ (+0.78 pm/V, with 57% on Se and 38% on Cu) and 240 cm⁻¹ (−0.75 pm/V, with 56% on Ge and 44% on Se).", "The electrons' refractive index n at low frequency is 3.491 for light polarised along a; 3.572 along b; 3.775 at θ = 1° from z and φ = 180° from x (x lies along a, and z is normal to a and b). A field E changes the refractive index n by −n³rE/2.", "The product n³r reaches 1181 pm/V, for about the same light and field as r.", "The ratio of n³r to the clamped permittivity along the field reaches 74.6 pm/V, for about the same light and field as n³r. That permittivity is 15.8."]}, "run_times": {"this_property": ["r²SCAN DFPT Raman tensors and χ⁽²⁾ with their ground state (8 atoms, 4×4×4 k-mesh, 448-point k-mesh for the density and further k-points of its own for the field's response): 27 min on 16 vCPUs (AMD EPYC).", "r²SCAN+rVV10 finite-difference Γ-point phonons with their ground state (8 atoms, 200 k-points): 2.5 min on 16 vCPUs (AMD EPYC).", "r²SCAN DFPT permittivity and Born charges with their ground state (8 atoms, 200 k-points, 847-point k-mesh for the density and further k-points of its own for the field's response): 3.9 min on 16 vCPUs (AMD EPYC).", "Together these used 8.8 vCPU-hours."]}}